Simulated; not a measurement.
{"formula": "Rb3AgMn2Cl9", "space_group": "P-3m1", "property": "band gap", "method": {"name": "HSE06, without phonons or spin–orbit coupling", "program": "dft", "known_error": "In our tests HSE06 and r²SCAN disagreed on which magnets are half-metals, as on Co₂MnSi and Co₂FeSi, and we have no test of one spin's gap against measurement."}, "notes": ["HSE06 exaggerates a metal's splitting of the spins, and can make a half-metal of one that really has no such gap, or no moments.", "The calculation keeps the crystal's symmetry, so it could miss a gap that needs orbitals or charges to order, or atoms to pair.", "The remaining notes are on the crystal's structure and ground state.", "r²SCAN+U+rVV10 can choose the wrong magnetic order, or give one to a crystal that really has none."], "caution": "The crystal's structure or ground state is in some doubt; see the notes after the results.", "structure": {"cell": {"a": 7.102, "c": 8.724}, "sites": [["Rb", "1a", 0, 0, 0], ["Rb", "2d", "1/3", "2/3", 0.339], ["Ag", "1b", 0, 0, 0.5], ["Mn", "2d", "1/3", "2/3", 0.8335], ["Cl", "3e", 0.5, 0, 0], ["Cl", "6i", 0.1709, 0.8291, 0.6746]], "relaxed_in": "r²SCAN+U+rVV10 (U = 1.7 eV on Mn)", "starting_structure": "a calculated one from the Alexandria database"}, "values": {"band_gap_eV": 0.0, "gap_of_one_spin_eV": 5.22, "sizes_of_the_largest_moments_within_atomic_spheres_μB": {"Mn": 4.29, "Ag": 0.17}}, "ground_state": {"method": "r²SCAN+U+rVV10", "program": "dft", "energy_above_hull_meV_per_atom": 2, "band_gap_eV": 0.0, "magnetic_order": "ferromagnetic"}, "notes_on_the_results": {"notes": ["It is a half-metal in HSE06: the minority spin has a gap of 5.22 eV, with the Fermi level about 1.3 eV above the gap's lower edge.", "In r²SCAN+U+rVV10 it is a half-metal too.", "The remaining notes are on the crystal's structure and ground state.", "The Mn ions lie on a symmetry axis and, by a rough count from the net moment, may have their d level partly filled, and no run started from a Jahn–Teller distortion that alternates from ion to ion. So r²SCAN+U+rVV10 could have missed a gap that needs such a distortion, or an order of the orbitals or charges.", "The ground state's Fermi level lies about 0.5 eV below a gap of about 2.7 eV, with 1 hole between them for every 15 atoms.", "The crystal comes out as a metal with its U, which suits insulators: a U favours moments, and an order of charges or orbitals that would open a gap can be missed."]}, "run_times": {"this_property": ["HSE06 single point with band energies (15 atoms, 36 k-points, bands at 6 k-points, spin-polarised): 2.5 min on 16 vCPUs (Intel Xeon).", "HSE06 single point with band energies (15 atoms, 36 k-points, bands at 6 k-points, spin-polarised): 28 s on 32 vCPUs (AMD EPYC).", "PBEsol+U single point, 2 runs (15 atoms, 9 k-points, spin-polarised): 4 s each on 4 vCPUs (AMD EPYC).", "PBEsol+U search for the lowest filling of the orbitals (15 atoms, 9 k-points, spin-polarised, light settings): 3 s on 4 vCPUs (AMD EPYC).", "Together these used 55 vCPU-minutes."]}}